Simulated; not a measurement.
{"formula": "Ca3Zn2Sn", "space_group": "Cmmm", "property": "optical response and colour of a metal", "method": {"name": "r²SCAN", "program": "dft", "known_error": "In our tests on 21 metals, its reflectance near 633 nm missed the measured one by 4 percentage points in the median, but by 19 to 28 in copper, TiN and AuAl₂, and in an earlier test by 38 in VN."}, "notes": ["The spectrum is that of independent particles, without local fields or spin–orbit coupling. The free electrons' damping isn't calculated, but taken as 0.1 eV. The transitions between bands are smeared by 0.1 eV, and their lifetimes, which would smooth peaks and dips, are left out.", "A reflectance is a flat surface's at normal incidence, and the colour is that of its mirror reflection in daylight. They and ε are means over polarisations. The film is free-standing and has that mean ε, and the sunlight is AM1.5G. The sphere is far smaller than the wavelength, and a value for a range is a mean over photon energy.", "The lowest plasmon is taken as the first energy at which ε₁ rises through zero with an ε₂ under 2, or under 5 if that zero is sharp. The strongest peak of energy loss can lie far higher. Over 8 eV ε₁ often grazes zero, so the plasmon can be many eV wide, and another zero could have counted. Its energy hasn't been tested against measurement."], "values": {"unscreened_plasma_energy_of_free_electrons_eV": 5.38, "least_unscreened_plasma_energy_over_polarisations_eV": 5.14, "polarisation_of_plasmon_and_onset": "along c", "lowest_plasmon_eV": 11.66, "interband_onset_eV": null, "reflectance_percent": {"450 nm": 51, "550 nm": 59, "633 nm": 61, "650 nm": 61}, "permittivity_at_633_nm": {"ε1": -7.1, "ε2": 13}, "interband_ε2": {"0.5 eV": 41, "0.75 eV": 18, "1 eV": 13, "1.25 eV": 15, "1.5 eV": 15, "2 eV": 12, "3 eV": 8.0, "5 eV": 4.2}, "plasmonic_quality_−ε1/ε2_at_633_nm": 0.55, "colour_CIELAB": {"L*": 81, "a*": 0, "b*": 8, "C*": 8}, "sunlight_absorbed_by_an_opaque_piece_percent": 34, "daylight_through_a_10_nm_film_percent": 37, "width_of_hyperbolic_range_eV": 0.0, "absorption_of_a_small_sphere_in_water_um2_per_um3": {"400 to 700 nm": 27, "700 to 1350 nm": 6.9}, "mean_interband_ε2_from_800_to_2500_nm": 17}, "structure": {"cell": {"a": 5.257, "b": 15.8, "c": 3.721}, "sites": [["Ca", "2a", 0, 0, 0], ["Ca", "4i", 0, 0.3292, 0], ["Zn", "4j", 0, 0.1689, 0.5], ["Sn", "2c", 0.5, 0, 0.5]], "relaxed_in": "r²SCAN", "starting_structure": "a calculated one from the Alexandria database"}, "ground_state": {"method": "r²SCAN", "program": "dft", "energy_above_hull_meV_per_atom": 138, "magnetic_order": "none"}, "notes_on_the_results": {"notes": ["The free electrons' plasma energy is 5.38 eV (5.2 along a, 5.1 along b and 5.8 along c). The plasmon is given for light polarised along c, where the crystal conducts best. With the transitions between bands, the lowest plasmon lies at 11.66 eV, where that polarisation's ε₁ rises through zero and ε₂, with the free electrons' part, is 0.23.", "Up to 8 eV, the mean ε₂ of the transitions between bands has a local peak of 2.5 at 7.2 eV. For light polarised along c, the ε₂ of the transitions between bands is already over 1 at 0.3 eV, the lowest energy that is looked at, so no onset is given. A clear window, in which it stays under 1 just above the plasmon, is looked for only where the plasmon lies under 5 eV.", "At 633 nm, by axis, ε is −5.4 + 14i along a, −5.6 + 15i along b and −10 + 9.9i along c. Depending on the polarisation, it reflects 57% along a, 58% along b and 69% along c, a contrast of 12 points.", "The absorption of a small sphere of it in water has no strong, clear peak between 0.5 and 5 eV, but rises to 102 μm² per μm³ by 5 eV. The sphere's plasmon needs ε₁ near −3.5 and a small ε₂."]}, "run_times": {"this_property": ["r²SCAN single point with independent-particle optics (6 atoms, 384 k-points, 192-point k-mesh for the optics, 95 bands, k·p interpolation between the k-points): 48 s on 4 vCPUs (AMD EPYC)."]}}